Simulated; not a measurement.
{"formula": "K2Sn2Si2O7", "space_group": "P-3m1", "property": "refractive index and optical absorption", "method": {"name": "r²SCAN by independent particles, moved to HSE06's gap, without excitons, local fields, phonons or spin–orbit coupling", "program": "dft", "known_error": "In our tests on 54 crystals with direct gaps over 1.2 eV, it missed the refractive index measured below the gap by 3% on average, while Abbe numbers were about a quarter too high, and absorption near the edge was often only half the measured."}, "notes": ["The onsets share the error of HSE06's gap. In our tests on 31 oxides and halides of Zn, Cd, Ga, In, Ge, Sn or Sb, HSE06's gap was nearly always narrower than the measured one, by 0.55 eV on average.", "Coordinates of k are in the reciprocal axes of the conventional cell.", "The remaining notes are on the crystal's structure and ground state.", "The gap in r²SCAN is typically 20 to 30% too narrow, by our tests."], "caution": "Some of these results are doubtful; see the notes after them.", "structure": {"cell": {"a": 5.558, "c": 7.599}, "sites": [["K", "2d", "1/3", "2/3", 0.4073], ["Sn", "2d", "1/3", "2/3", 0.8801], ["Si", "2c", 0, 0, 0.216], ["O", "1a", 0, 0, 0], ["O", "6i", 0.1603, 0.8397, 0.7162]], "relaxed_in": "r²SCAN", "starting_structure": "a calculated one, made by putting other elements into a structure from the Materials Project or the Crystallography Open Database and relaxing it with the learned potential PET-OMat"}, "values": {"refractive_index_at_long_wavelengths": 1.89, "electronic_permittivity": 3.56, "refractive_index_at_589_nm": 1.96, "refractive_index_at_589_nm_by_polarisation": {"across c": 2.03, "along c": 1.82}, "birefringence_at_long_wavelengths": 0.146, "birefringence_at_589_nm": 0.202, "abbe_number": 15, "onset_of_direct_absorption_at_1_per_μm_eV": 4.09, "onset_above_band_gap_eV": 0.82, "onset_of_direct_absorption_at_10_per_μm_eV": 4.14, "direct_absorption_at_589_nm_per_μm": 0, "efficiency_of_an_ideal_solar_cell_0.5_μm_thick_by_direct_absorption_percent": 0.0}, "ground_state": {"method": "r²SCAN", "program": "dft", "energy_above_hull_meV_per_atom": 0, "magnetic_order": "none"}, "notes_on_the_results": {"notes": ["Every transition is moved up by 0.53 eV, which makes the least direct gap 4.09 eV, as in HSE06. The band gap in HSE06 is 3.26 eV, and without phonons nothing is absorbed between the two.", "The transition across r²SCAN's least direct gap, at a point near k = (0.31, 0.31, 0), is allowed: its Kane energy 2|p|²/m is 2.14 eV, as a mean over polarisations (3.2 across c and 0.00 along c). Another strong transition lies only 0.14 eV higher, and isn't counted.", "Some polarisation reaches 1 per μm at 4.09 eV, and at 4.98 eV all of them do, a spread of 0.89 eV. By axis, it is first reached at 4.09 eV across c and 4.98 eV along c.", "Up to 11 eV, the mean ε₂, smoothed by 0.1 eV, has peaks of 8.4 at 4.4 eV, 4.7 at 7.0 eV, 2.8 at 8.4 eV and 1.9 at 9.7 eV.", "Spin–orbit coupling, which is left out, narrows the least direct gap by 0.11 eV, and may move the onsets by as much."]}, "run_times": {"this_property": ["HSE06 single point with band energies (13 atoms, 48 k-points, bands at 4 k-points): 20 s on 16 vCPUs (AMD EPYC).", "r²SCAN single point with independent-particle optics (13 atoms, 100 k-points, 91 bands, k·p interpolation between the k-points): 31 s on 4 vCPUs (AMD EPYC).", "r²SCAN single point with independent-particle optics (13 atoms, 100 k-points, 1 k-point for the optics, 24 empty bands): 10 s on 4 vCPUs (AMD EPYC).", "Together these used 8.1 vCPU-minutes."]}}